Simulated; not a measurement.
{"step": "H2* → 2 H*", "covered_by": "I*, 6 in the cell, or 5.8 a nm²", "face": "Ir(111)", "about": "Part of a network of reactions for the thermal atomic layer deposition of Ir on itself. The slab was cut from the crystal at rev-vdW-DF2's lattice (a = 3.859 Å), and is 11.1 Å thick, with its lowest 67% of atoms held. In rev-vdW-DF2's tests of this slab with Cl, CO and an adatom, a finer k-mesh than the energies' moved an energy of adsorption by up to 0.02 eV (1.0%), a wider cell (where the site was the same) by 0.05 eV (2.3%), and more held layers by 0.06 eV (2.9%), where the percentages are of those energies' mean size.", "method": "Plane-wave PAW DFT in our DFT code. rev-vdW-DF2 made the structures and vibrations, from starts that learned potentials proposed, and r²SCAN+rVV10, optB88-vdW and RPBE are single points on those structures. optB88-vdW is close kin to rev-vdW-DF2, so their agreement shows little. RPBE has no dispersion, so it binds large fragments too weakly, to the slab and to each other. A star marks what is adsorbed. Energies are electronic, with no zero-point energy unless they say so. PET-MAD ran with D3 dispersion. The slab is Ir96, with its lowest 64 atoms held, in a cell of 1.03 nm² by 27.5 Å, with a dipole correction. Its k-mesh is 2×2 shifted for structures and 3×3 shifted for energies, which are extrapolated from a Gaussian smearing of 0.2 eV. Each energy had a search for lower electronic states. rev-vdW-DF2's also tested for a magnet, and the other methods have spin only where it found one. In a bond or a structure the slab's atoms are marked (s) and the layer's (l), and z is from the slab's highest atom under the layer alone. Atoms count as bonded within 1.22 times the sum of their covalent radii plus 0.1 Å, and hollows of different stacking aren't told apart. Wavenumbers are with the slab held still, so by the reduced mass the stretch of a bond to one of its atoms is too low, by up to about half where that atom is much the lighter. The layer is held still too, so the stretch of a heavy atom's bond to one of its light atoms can be several times too low. The layer's copies are spectators, and whatever the equation names is added to them. Every structure has that same count, which stay whole on the slab but are arranged anew, and its energy is taken against the layer alone, as its own search arranged it, which needn't be the lowest way. What is added can squeeze the spectators into the rest of a small cell, which can cost more than on a wide face at this coverage. Only a metal atom that is added, bare or in a complex, may bond to spectators, and not if one of its ligands is their like. Any other bond to one counts as another species, and so as another step. Whether such a layer would form, or last at a process's temperature, isn't tested here. Each reactant and product is at its lowest found, in a cell of its own with the whole layer. But H2* was sought by landing the free molecule, so a lower form may lie behind a barrier. A path may pass through such a form, and the values still count from the given one.", "the_layer_alone_in_rev-vdW-DF2": {"copies_by_their_bonds": {"I to 3 Ir": 4, "I to 2 Ir": 1, "I to 1 Ir": 1}}, "search": "The learned potential PET-MAD began 18 scans and 40 guesses with the bonds half made, tried tops in 64 further arrangements of the spectators, and refined the lowest. DFT tried 2 of its lowest paths, and a lower one may exist. Moves between sites, of the spectators too, are taken to be faster than the step.", "known_errors": ["Against 15 barriers of small molecules on Ru, Rh, Ir and NiAl, derived from measurements (three are those of functionals that match molecular beams, one of them RPBE), the mean absolute error was 0.41 eV (46% of the mean size) in rev-vdW-DF2, 0.50 (55%) in r²SCAN+rVV10, 0.35 (39%) in optB88-vdW and 0.16 (18%) in RPBE. On average rev-vdW-DF2 put the 7 from the gas 0.56 eV (77%) too low, the 5 splittings on the surface 0.29 eV (31%) too low and the 3 recombinations 0.28 eV (22%) too high. In rev-vdW-DF2, 29 differences between them of over 0.2 eV (0.87 on average) were 58% off, and 86% had the right sign. So rev-vdW-DF2 missed our pass mark (0.2 eV and 25%, with differences under 50% off and 85% right in sign). RPBE met it. Trends between faces are barely tested. No measured case had a halogen, a precursor or a large ligand, or was on Mo or a silicide.", "That check is of clean faces. Among spectators only two values were checked, water's binding among O on Ru and CO's barrier to burning among O on Rh (with 0.44 of a layer, against the measured 0.5), and the mean absolute error was 0.18 eV (20% of the mean size) in rev-vdW-DF2, 0.33 (37%) in r²SCAN+rVV10, 0.18 (21%) in optB88-vdW and 0.27 (30%) in RPBE. These are too few for a pass.", "A lower arrangement may exist. A fragment that is no step's reactant has seldom had such a start.", "Of 161 random states and tops on covered faces, a search twice as long from another seed found one lower by over 0.1 eV for 29 (18%), by 1.12 eV at most, and only a higher one for 25. It found one for 1 of the 2 that had none.", "In 14 random cases with no spin in the narrower cells, VASP's r²SCAN+rVV10 gave the saddles' heights over their two ends within 0.008 eV of this program's on average (1.0% of their mean size), and 0.04 eV at worst."], "outcome": "On the lowest proposed path DFT found no saddle, and its start relaxed straight to the products. The top is no stationary point: DFT relaxed it with its reacting coordinates held where PET-MAD's path was highest, and with springs on any other bond within the adsorbate that was about to part.", "top_above_the_reactants_eV": {"covered": {"rev-vdW-DF2": -0.04, "r²SCAN+rVV10": -0.23, "optB88-vdW": 0.06, "RPBE": 0.12, "range": "0.35 eV, 311% of their mean size (0.29 eV without RPBE)"}, "clean": {"rev-vdW-DF2": 0.06, "r²SCAN+rVV10": 0.0, "optB88-vdW": 0.07, "RPBE": 0.16}}, "top_above_the_free_molecule_eV": {"covered": {"rev-vdW-DF2": -0.14, "r²SCAN+rVV10": -0.34, "optB88-vdW": -0.07, "RPBE": 0.16, "range": "0.50 eV, 282% of their mean size (0.27 eV without RPBE)", "signs": "differ, but only by RPBE's"}, "clean": {"rev-vdW-DF2": 0.01, "r²SCAN+rVV10": -0.06, "optB88-vdW": 0.01, "RPBE": 0.18}}, "top_above_the_products_eV": {"covered": {"rev-vdW-DF2": 0.82, "r²SCAN+rVV10": 0.86, "optB88-vdW": 0.83, "RPBE": 0.77, "range": "0.09 eV, 11% of their mean size (0.04 eV without RPBE)"}, "clean": {"rev-vdW-DF2": 1.01, "r²SCAN+rVV10": 1.19, "optB88-vdW": 0.95, "RPBE": 0.93}}, "reaction_energy_eV": {"covered": {"rev-vdW-DF2": -0.86, "r²SCAN+rVV10": -1.09, "optB88-vdW": -0.77, "RPBE": -0.66, "range": "0.43 eV, 51% of their mean size (0.32 eV without RPBE)", "signs": "agree"}, "clean": {"rev-vdW-DF2": -0.96, "r²SCAN+rVV10": -1.18, "optB88-vdW": -0.88, "RPBE": -0.77}}, "entrance": "PET-MAD pressed the molecule through the layer onto the slab and lifted it off in several ways, and DFT relaxed only the highest point of the lowest one or two, with the height of its centre held and springs that keep its bonds from stretching far, which can raise it. A point whose layer then moved by over 0.8 Å is passed over, so the easiest way in may be lower. It lay 4.2 Å from the slab, and at -0.07 eV against the free molecule in rev-vdW-DF2. So no clear barrier over the gas was seen, but the potential may hide one further in.", "rates": {"about": "By transition-state theory, at kT/h over the highest in free energy of the top and the two sides, with no tunnelling, diffusion or count of equivalent paths. Where two fragments meet, a constant is per site, and is to be multiplied by both coverages. The adsorbate's atoms vibrate harmonically on a rigid slab, with imaginary modes and those under 50 cm⁻¹ raised to that, which understates the entropy of what is loosely bound. They leave out the layer's own vibrations and the entropy of its arrangements.", "°C": [200, 300, 400], "forward": {"rev-vdW-DF2_zero_point_change_to_the_top_eV": 0.04, "rev-vdW-DF2_prefactor_over_the_top_at_300_°C_per_s": "1.3e+11", "log10_rate_constant_per_s": {"rev-vdW-DF2": [11.2, 11.1, 11.0], "r²SCAN+rVV10": [13.0, 12.8, 12.4], "optB88-vdW": [10.2, 10.2, 10.3], "RPBE": [9.5, 9.7, 9.8], "range": [3.5, 3.1, 2.6], "range_without_RPBE": [2.8, 2.6, 2.1]}}, "backward": {"rev-vdW-DF2_zero_point_change_to_the_top_eV": -0.02, "rev-vdW-DF2_prefactor_over_the_top_at_300_°C_per_s": "8.2e+12", "log10_rate_constant_per_s": {"rev-vdW-DF2": [4.4, 5.9, 7.0], "r²SCAN+rVV10": [3.6, 5.5, 6.6], "optB88-vdW": [4.2, 5.8, 6.9], "RPBE": [4.8, 6.3, 7.3], "range": [1.2, 0.8, 0.7], "range_without_RPBE": [0.8, 0.4, 0.4]}}, "from_the_gas": {"about": "Of an ideal gas that is trapped at every collision, and then either leaves or takes this step, on 15 sites a nm². It assumes a free way to where the path begins, which may be a ready hole in the layer, so the real chance may be orders of magnitude lower.", "collisions_per_site_and_s_at_10_Pa": [57000.0, 52000.0, 48000.0], "log10_chance_per_collision_if_the_way_in_is_free": {"rev-vdW-DF2": [-0.9, -1.0, -1.1], "r²SCAN+rVV10": [0.0, -0.1, -0.1], "optB88-vdW": [-1.6, -1.6, -1.6], "RPBE": [-4.0, -3.6, -3.3], "range": [4.0, 3.5, 3.2], "range_without_RPBE": [1.6, 1.5, 1.5]}}}, "in_rev-vdW-DF2": {"apart": {"H2*": "it lies clear of the slab", "H*": "H to 1 Ir"}, "along_the_path": {"top": {"eV_against_the_top_on_the_structures_mesh": 0.0, "parting_H1–H2_Å": 0.98, "bonded": "H to 1 Ir (×2)"}, "after": {"eV_against_the_top_on_the_structures_mesh": -0.26, "parting_H1–H2_Å": 1.99, "bonded": "H to 3 Ir; H to 1 Ir"}}, "at_the_top": {"bonds_to_the_slab_Å": {"H1–Ir(s)": [1.66], "H2–Ir(s)": [1.66]}, "own_bonds_Å": {"H1–H2": 0.98}, "bader_charge_e": 0.04, "bader_charges_e": {"H1": 0.02, "H2": 0.02}, "work_function_eV": {"the_layer_alone": 4.55, "with_it": 4.45}, "wavenumbers_cm-1": "412i 329 451 734 1971 2245", "to_the_nearest_spectators_Å": ["H1–I(l) 3.26", "H2–I(l) 3.32", "H1–I(l) 3.35"], "structure_Å": "H1 0.00 0.00 1.64; H2 0.97 0.12 1.62; Ir(s) 0.47 0.04 0.04; I(l) -2.93 -1.26 2.30; I(l) 3.95 -1.18 2.30; I(l) 0.53 -3.27 2.14"}}, "notes": ["On the clean face, the saddle's mode hardly changes the reacting H–H distance, so it's mainly another motion, such as a turn, a slide or an approach to the slab.", "The two faces' tops are bound in unlike ways, so their difference includes a change of path.", "Where a top lies below the reactants or the products, the barrier is only the rise to the higher of those."], "doubts": ["Some of these results are doubtful; see the notes after them."], "notes_on_the_results": {"doubts": ["In rev-vdW-DF2 2 of 6 starts of H2* didn't stay as they were. The lowest of those became 2 H*, 0.51 eV below the given state, which may be short-lived.", "The clean face's top has a second imaginary mode, of 129i cm⁻¹, so a lower structure may lie near."]}, "run_times": ["a search for a fragment's layers with the learned potential PET-MAD (106 atoms): 1,643 s on 16 vCPUs (AMD EPYC).", "anneals by molecular dynamics, and relaxations with a learned potential, and not DFT (102 atoms): 94 s on one shared H100.", "relaxations with a learned potential, and not DFT (102 atoms): 1 s on one shared H100.", "rev-vdW-DF2 relaxation of a slab in our DFT code, 4 runs (102 atoms): 122 to 222 s each on 16 vCPUs (AMD EPYC).", "rev-vdW-DF2 single point on a slab in our DFT code, with a search for lower electronic states, 3 runs (102 to 104 atoms): 68 to 807 s each on 16 vCPUs (AMD EPYC, Intel Xeon).", "a search for a fragment's poses with the learned potential PET-MAD (98 atoms): 132 s on 16 vCPUs (AMD EPYC).", "a search for a step's saddles with the learned potential PET-MAD, 2 runs (98 to 104 atoms): 1,114 to 1,469 s each on 16 vCPUs (AMD EPYC, Intel Xeon).", "a search for a fragment's poses among spectators with the learned potential PET-MAD (104 atoms): 800 s on 16 vCPUs (AMD EPYC).", "rev-vdW-DF2 search for a saddle and its ends in our DFT code, with the learned potential PET-MAD choosing the steps (104 atoms): 1,425 s on 16 vCPUs (AMD EPYC).", "r²SCAN+rVV10 single point on a slab in our DFT code, with a search for lower electronic states, 2 runs (102 to 104 atoms): 312 to 402 s each on 16 vCPUs (AMD EPYC, Intel Xeon).", "optB88-vdW single point on a slab in our DFT code, with a search for lower electronic states, 2 runs (102 to 104 atoms): 108 to 162 s each on 16 vCPUs (AMD EPYC, Intel Xeon).", "RPBE single point on a slab in our DFT code, with a search for lower electronic states, 2 runs (102 to 104 atoms): 91 to 135 s each on 16 vCPUs (AMD EPYC, Intel Xeon).", "rev-vdW-DF2 force constants of an adsorbate by finite differences in our DFT code (104 atoms): 330 s on 16 vCPUs (AMD EPYC)."]}